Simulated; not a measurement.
{"formula": "HgBeS2", "space_group": "I-42d", "property": "orbital make-up of the electronic states", "method": {"name": "r²SCAN, with Löwdin's projections of the states", "program": "our DFT code", "known_error": "In our tests on 61 crystals, our DFT code and VASP agreed within 0.05 eV on a centre and 1 point on a share nine times in ten, but another choice of orbitals often changes a share by 10 to 60% of itself, and typically moves a centre by 0.1 eV, or by 0.3 for an early metal's d and 0.7 for a metal's p."}, "notes": ["Our DFT code projects the states on free atoms' orbitals, made orthogonal by Löwdin's method, and our own script averages over energy, so counts and shares are approximate.", "A shell's centre is the mean energy of the middle 80% of its filled states, over all its element's atoms, and its marks are the means around their 10% and 90% points. Its count includes its share of the bonds, so a formally empty shell has one too.", "Energies are from the valence-band top, and states are counted down to −17 eV. A shell may have gaps between its marks, so its centre is a mean and needn't be a level. Weight in a distant band can pull a mark far out, and the centre too.", "The shares of the highest filled and the lowest empty state are means over any states that are degenerate with them. Those within 0.3 eV can differ, since a flatter band nearby can outweigh that state.", "These states are calculated without spin–orbit coupling, which would split Hg 5d.", "The remaining notes are on the crystal's structure and ground state.", "The gap in r²SCAN is typically 20 to 30% too narrow, by our tests."], "caution": "Some of these results are doubtful; see the notes after them.", "values": {"filled_shells": {"Hg 5d": {"electrons_per_atom": 10.0, "centre_eV": -6.26, "lower_mark_eV": -6.7, "upper_mark_eV": -4.5}, "S 3p": {"electrons_per_atom": 4.7, "centre_eV": -2.62, "lower_mark_eV": -5.8, "upper_mark_eV": -0.6}}, "shares_within_0.3_eV_of_the_valence_band_top_percent": {"S 3p": 87, "Hg 5d": 9, "the rest": 4}, "shares_within_0.3_eV_of_the_conduction_band_bottom_percent": {"S 3p": 27, "the rest": 73}, "shares_of_the_highest_filled_state_percent": {"S 3p": 89, "Hg 5d": 9, "the rest": 2}, "shares_of_the_lowest_empty_state_percent": {"S 3p": 21, "the rest": 79}}, "structure": {"cell": {"a": 5.481, "c": 10.228}, "sites": [["Hg", "4a", 0, 0, 0], ["Be", "4b", 0, 0, 0.5], ["S", "8d", 0.3182, 0.25, 0.125]], "relaxed_in": "r²SCAN", "starting_structure": "a calculated one from the Alexandria database"}, "ground_state": {"method": "r²SCAN", "program": "our DFT code", "energy_above_hull_meV_per_atom": 45, "magnetic_order": "none"}, "notes_on_the_results": {"notes": ["The rest of the states lies in shells that aren't named, such as most elements' outer s, or in no orbital, as between the atoms. At the conduction-band bottom it is so large that the named shells are a poor description. Most metals' empty p shells aren't projected on, so their neighbours' counts and shares take in part of that weight."]}, "run_times": {"this_property": ["Our DFT code, r²SCAN single point with density of states (8 atoms, 5×5×5 k-mesh, 12×12×12 k-mesh for the density of states): 10 s on 16 vCPUs (AMD EPYC)."]}}